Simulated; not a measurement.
{"formula": "V2Pt9Zn", "space_group": "P4/mmm", "property": "magnetic moments under pressure", "method": {"name": "r²SCAN, from cells of slightly less and more volume with the shape and atoms relaxed, at 0 K", "program": "dft", "known_error": "In our tests of r²SCAN on three strongly magnetic metals, the net moment's fall with pressure was within 12% of the measured one in two of them, but three times too small in YFe₂, and in 29 crystals whose d ln m/d ln V was 1 or more, another meta-GGA found no magnetic order in half, and typically differed by a factor of two in the rest."}, "notes": ["The values leave out spin–orbit coupling.", "The remaining notes are on the crystal's structure and ground state.", "r²SCAN can give a metal moments that are too large, or that the real one lacks, and can choose the wrong order."], "structure": {"cell": {"a": 3.888, "c": 11.707}, "sites": [["V", "2g", 0, 0, 0.3278], ["Pt", "1c", 0.5, 0.5, 0], ["Pt", "2e", 0, 0.5, 0.5], ["Pt", "2h", 0.5, 0.5, 0.3344], ["Pt", "4i", 0, 0.5, 0.17], ["Zn", "1a", 0, 0, 0]], "relaxed_in": "r²SCAN", "starting_structure": "a calculated one from the Alexandria database"}, "values": {"log_moment_slope_with_log_volume": 1.57, "hydrostatic_bulk_modulus_GPa": 249}, "ground_state": {"method": "r²SCAN", "program": "dft", "energy_above_hull_meV_per_atom": 0, "magnetic_order": "antiferromagnetic"}, "notes_on_the_results": {"notes": ["With 2% less and more volume (steps of 0.02 in ln V), and the shape and atoms relaxed, in the same magnetic order, the pressure changes by +5.25 and −4.72 GPa, which is a bulk modulus of 249 GPa. Each 1% of volume changes a by 0.33% and c by 0.34%.", "The integral of the spin density's size, which is 0.30 μB per atom, changes by −3.08% when squeezed and by +3.18% when stretched, so d ln m/d ln V is 1.57."]}, "run_times": {"this_property": ["r²SCAN relaxation in a fixed cell, 5 runs (12 atoms, 486 k-points, spin-polarised): from 24 s (1 step) to 73 s (3 steps) on 16 vCPUs, summing to 3.3 min."]}}